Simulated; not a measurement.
{"formula": "V2PtN", "space_group": "R-3m", "property": "electric field gradients and quadrupole couplings", "method": {"name": "r²SCAN", "program": "dft", "known_error": "In our tests on 74 crystals, none a known magnet or with a U, 83 quadrupole couplings lay typically 10% from the measured ones, but small ones can be far off, and in four salts with nearly degenerate d orbitals Fe's Mössbauer splittings were mostly 1.6 to 3 times too large."}, "notes": ["The gradients are for atoms at rest. Vzz is the tensor's principal value of largest size. A coupling is the size of eQVzz/h, for the isotope's tabulated quadrupole moment Q (Stone, IAEA, INDC(NDS)-0833, 2021).", "Spin–orbit coupling is left out, which can move the gradients at and beside Pt. In our tests it moved some heavy elements' by next to nothing, and Bi's in Bi₂Se₃ by over half.", "The gradients are those of the magnetic state, whose order, uneven filling of the orbitals or slight distortion can give a site a gradient or an asymmetry that the structure's symmetry forbids. Where it makes a site's atoms differ, the largest is given. An NQR line leaves out the hyperfine field of that order, which would split it."], "caution": "Some of these results are doubtful; see the notes after them.", "values": {"sites": {"V": {"Vzz_1e21_V_per_m2": -0.45, "asymmetry": 0.0, "Vzz_axis": "along c", "isotope": "51V", "quadrupole_coupling_size_MHz": 0.562, "highest_NQR_line_MHz": 0.12}, "Pt": {"Vzz_1e21_V_per_m2": null}, "N": {"Vzz_1e21_V_per_m2": 0.06, "asymmetry": 0.0, "isotope": "14N", "quadrupole_coupling_size_MHz": 0.028, "highest_NQR_line_MHz": 0.021}}}, "structure": {"cell": {"a": 2.88, "c": 19.468}, "sites": [["V", "6c", 0, 0, 0.2216], ["Pt", "3a", 0, 0, 0], ["N", "3b", 0, 0, 0.5]], "relaxed_in": "r²SCAN", "starting_structure": "a calculated one from the Alexandria database"}, "ground_state": {"method": "r²SCAN", "program": "dft", "energy_above_hull_meV_per_atom": 90, "magnetic_order": "antiferromagnetic"}, "notes_on_the_results": {"notes": ["In 10²¹ V/m², Vzz comes out as −2.09 (asymmetry 0.00) at Pt. That isn't given as a value, since it's what is left of large parts that cancel, on which our codes have disagreed.", "By Löwdin's projections, V's d orbitals hold 3.85 electrons, and dxy + dx²−y² − (dxz + dyz)/2 − dz² is +0.02, with z along the axis of Vzz. These counts move charge from anions to cations, so they compare only between sites with like neighbours, and to about 0.03 electron. A positive imbalance makes Vzz more positive, but uneven p orbitals, which aren't counted, often outweigh it.", "At N, a coarser mesh of k-points may change the gradient by up to a quarter, or by 0.04 × 10²¹ V/m² where it is small.", "The remaining notes are on the crystal's structure and ground state.", "DFT often gives a metal weak moments that the real one lacks, so this one's may not be real."]}, "run_times": {"this_property": ["r²SCAN single point with electric field gradients, 2 runs (8 atoms, spin-polarised): 33 s (5,488 k-points) and 35 s (1,936 k-points) on 16 vCPUs.", "r²SCAN single point (8 atoms, 2,888 k-points, spin-polarised): 79 s on 16 vCPUs (AMD EPYC).", "Together these used 39 vCPU-minutes."]}}